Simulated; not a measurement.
{"formula": "Y2ScSbO7", "space_group": "Imma", "property": "relaxed structure and formation energy", "method": {"name": "r²SCAN", "program": "dft", "known_error": "On oxides and halides in our tests, it missed measured formation enthalpies by 0.07 eV per atom and volumes by 1% on average. Its competing phases and elements may have used any of our builds. Put on one zero, their energies agreed within 0.13 meV per atom in nine of ten, but about one magnetic run in fifty ended in another state."}, "notes": ["A learned potential took the relaxation's first steps, and DFT finished it. No distortion of lower symmetry was looked for, except any that an order of spins or orbitals brings, so the crystal may be unstable against one.", "The values with spin–orbit coupling rest on a further run, with no atom moved. All the others leave it out.", "The hull is built from a list of measured and predicted phases of these elements, in the same method. Most of those were relaxed by a learned potential and then loosely by DFT, which in a few left the potential's cell as it was.", "In our tests the cohesive energies of 22 transition metals missed by 0.4 eV per atom on average, and a compound carries its elements' errors in proportion.", "A label such as Y1 counts that element's sites, in the structure's order.", "Our list of phases has no other structure of this formula, so none was compared.", "The gap in r²SCAN is typically 20 to 30% too narrow, by our tests."], "structure": {"cell": {"a": 7.274, "b": 7.374, "c": 10.327}, "sites": [["Y", "4a", 0, 0, 0], ["Y", "4c", 0.25, 0.25, 0.25], ["Sc", "4d", 0.25, 0.25, 0.75], ["Sb", "4b", 0, 0, 0.5], ["O", "4e", 0, 0.25, 0.1293], ["O", "4e", 0, 0.25, 0.4281], ["O", "4e", 0, 0.25, 0.8495], ["O", "16j", 0.2006, 0.0291, 0.6255]], "relaxed_in": "r²SCAN", "before_relaxation": {"source": "a guess, made by putting other elements into another crystal's structure, and relaxing or resizing it with learned potentials", "space_group": "Imma", "cell": {"a": 7.284, "b": 7.374, "c": 10.334}, "sites": [["Y", "4a", 0, 0, 0], ["Y", "4c", 0.25, 0.25, 0.25], ["Sc", "4d", 0.25, 0.25, 0.75], ["Sb", "4b", 0, 0, 0.5], ["O", "4e", 0, 0.25, 0.1295], ["O", "4e", 0, 0.25, 0.4267], ["O", "4e", 0, 0.25, 0.8492], ["O", "16j", 0.2009, 0.0293, 0.6253]]}}, "values": {"formation_energy_eV_per_atom": -3.223, "energy_above_hull_meV_per_atom": 0, "cohesive_energy_eV_per_atom": 6.38, "band_gap_eV": 3.68, "gap_is_direct": false, "least_direct_gap_eV": 3.85, "density_g_per_cm3": 5.47, "volume_Å3_per_atom": 12.59, "magnetic_order": "none", "formation_energy_with_spin_orbit_eV_per_atom": -3.22, "band_gap_with_spin_orbit_eV": 3.68, "least_direct_gap_with_spin_orbit_eV": 3.85, "dimensions_of_bonding": 3, "is_polar": false, "nearest_neighbours_Å": {"Sb–O": 1.96, "Sc–O": 2.09, "Y–O": 2.2}, "neighbours": {"Y1 and Y2": "8 O at 2.20 to 2.59 Å", "Sc": "6 O (2 at 2.09 and 4 at 2.11 Å) [ScO₆ octahedron, angles 79 to 101°]", "Sb": "6 O (4 at 1.96 and 2 at 1.99 Å) [SbO₆ octahedron, angles 82 to 98°]", "O1": "4 Y (2 at 2.20 and 2 at 2.28 Å)", "O2": "2 Sb at 1.99 Å (136° apart) and 2 Y at 2.59 Å", "O3": "2 Sc at 2.09 Å (121° apart) and 2 Y at 2.41 Å", "O4": "1 Sb at 1.96 Å, 1 Sc at 2.11 Å (Sb–O–Sc 128°) and 2 Y at 2.45 and 2.54 Å"}, "shortest_distances_of_other_pairs_Å": {"Y–Y": 3.64, "Y–Sb": 3.64, "Sc–Sc": 3.64, "Y–Sc": 3.66, "Sc–Sb": 3.66, "Sb–Sb": 3.69}, "lowest_mixture_of_other_formulas": [{"formula": "Y3SbO7", "space_group": "Cmcm", "share_of_atoms": 0.5, "formation_energy_eV_per_atom": -3.247, "structure_is_from": "the Materials Project"}, {"formula": "YSbO4", "space_group": "P-1", "share_of_atoms": 0.273, "formation_energy_eV_per_atom": -2.629, "structure_is_from": "the Materials Project"}, {"formula": "Sc2O3", "space_group": "Ia-3", "share_of_atoms": 0.227, "formation_energy_eV_per_atom": -3.857, "structure_is_from": "the Materials Project"}], "energy_above_that_mixture_meV_per_atom": -6}, "notes_on_the_results": {"notes": ["Through its 8 O, Y1 shares edges with 6 Y, 4 Sc and 2 Sb. Through its 8 O, Y2 shares edges with 6 Y, 2 Sc and 4 Sb. Through its 6 O, Sc shares edges with 6 Y, and corners with 2 Sc (Sc–O–Sc 121°) and 4 Sb. Through its 6 O, Sb shares edges with 6 Y, and corners with 4 Sc and 2 Sb (Sb–O–Sb 136°).", "The formation energy is relative to hcp Y (ferromagnetic in r²SCAN, unlike the real metal; the moments lower that metal by about 40 meV per Y atom), hcp Sc (ferromagnetic in r²SCAN, unlike the real metal; the moments lower that metal by about 40 meV per Sc atom), rhombohedral Sb and O₂ molecules.", "The relaxed crystal is itself among the listed phases, one built by analogy with a form of Y₂CrSbO₇.", "No moments survive from a start with parallel spins.", "The band gap is indirect, from the zone-boundary point k = (0, 0, 1) to Γ. The least direct gap lies at Γ. Here k is in the reciprocal axes of the conventional cell."]}, "run_times": {"relaxation_and_ground_state": ["The learned potential PET-MAD, first guess at the structure, which DFT may not use (22 atoms): 11 s on 4 vCPUs (Intel Xeon).", "r²SCAN single point, 3 runs (22 atoms): from 9 s (3×3×3 k-mesh) to 25 s (45 k-points, spin-polarised) on 4 vCPUs (AMD EPYC), summing to 50 s.", "r²SCAN relaxation (22 atoms, 45 k-points, 5 steps): 9 s on 16 vCPUs (AMD EPYC).", "r²SCAN single point with band energies (22 atoms, 45 k-points, bands at 55 k-points): 9 s on 16 vCPUs (AMD EPYC).", "r²SCAN single point with band energies (22 atoms, 45 k-points, bands at 8 k-points): 14 s on 4 vCPUs (AMD EPYC).", "r²SCAN+SOC single point with band energies (22 atoms, 3×3×3 k-mesh, bands at 10 k-points): 14 s on 16 vCPUs (AMD EPYC).", "Together these used 14 vCPU-minutes."]}}